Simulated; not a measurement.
{"formula": "Nb5Se4", "space_group": "I4/m", "property": "vacancy", "of": {"defect": "Se vacancy", "charge": 0}, "method": {"name": "r²SCAN supercell, relaxed in a fixed cell", "program": "dft", "known_error": "In 25 pure metals the vacancy's energy was 0.3 eV from the measured one on average and up to 1.1 eV off; no alloy or metallic compound was checked, and of magnetic compounds only two oxides, whose O vacancies were 0.3 and 0.9 eV too high."}, "notes": ["It is in a supercell of 54 atoms that repeats every 9.9 Å.", "In the compound the chemical potential of Se is at most its element's, and wherever it is lower, the vacancy costs less by as much."], "values": {"formation_energy_with_its_atom_put_in_its_element_eV": 3.41, "the_same_with_no_atom_moved_eV": 3.65, "element_as": "trigonal Se (space group P3_121)", "change_of_net_moment_muB": 0.0}, "structure": {"cell": {"a": 9.942, "c": 3.45}, "sites": [["Nb", "2a", 0, 0, 0], ["Nb", "8h", 0.3048, 0.3737, 0], ["Se", "8h", 0.0589, 0.2809, 0]], "relaxed_in": "r²SCAN", "starting_structure": "a calculated one from the Materials Project"}, "ground_state": {"method": "r²SCAN", "program": "dft", "energy_above_hull_meV_per_atom": 12, "magnetic_order": "none"}, "notes_on_the_results": {"notes": ["Relaxing moves the nearest atoms: 6 Nb by between 0.11 Å inwards and 0.01 Å outwards.", "A learned potential (PET-OMat) gave DFT its first guess, and found no other low minimum by pushing the atoms around this vacancy."]}, "run_times": {"this_property": ["The learned potential PET-OMat, relaxations of a supercell with a vacancy (53 atoms, 1 defect position): 38 s on 16 vCPUs (AMD EPYC).", "r²SCAN relaxation in a fixed cell (53 atoms, 3×3×3 k-mesh, 5 steps): 5 s on one H100 GPU.", "r²SCAN relaxation in a fixed cell (54 atoms, 3×3×3 k-mesh, 5 steps): 55 s on 16 vCPUs (AMD EPYC).", "r²SCAN single point, 2 runs (53 atoms, 3×3×3 k-mesh, spin-polarised): 2.1 to 3.0 min each on 16 vCPUs.", "r²SCAN single point, 3 runs: from 4 s (9 atoms, 162 k-points) to 2.7 min (53 atoms, 3×3×3 k-mesh) on 4 vCPUs, summing to 3.2 min.", "r²SCAN single point (53 atoms, 128 k-points): 6 s on one H100 GPU.", "Together these used 2.0 vCPU-hours and 11 s of an H100.", "Its runs, timed or not, include those on the perfect crystal, but not any shared ones behind its element's energy."]}}